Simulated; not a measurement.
{"formula": "Pt5ZnTe", "space_group": "P4/mmm", "property": "relaxed structure and formation energy", "method": {"name": "r²SCAN", "program": "our DFT code", "known_error": "On alloys and other crystals with few anions or none in our tests, it missed measured formation enthalpies by 0.05 eV per atom and volumes by 1.5% on average. Its competing phases and elements may have used any of our builds. Put on one zero, their energies agreed within 0.13 meV per atom in nine of ten, but about one magnetic run in fifty ended in another state."}, "notes": ["A learned potential took the relaxation's first steps, and DFT finished it. No distortion of lower symmetry was looked for, except any that an order of spins or orbitals brings, so the crystal may be unstable against one.", "The values with spin–orbit coupling rest on a further run, with no atom moved. All the others leave it out. In our tests on six compounds, our DFT code and VASP differed by 0.01 eV per atom on average in the coupling's effect on the formation energy.", "The hull is built from a list of measured and predicted phases of these elements, in the same method. Most of those were relaxed by a learned potential and then loosely by DFT, which in a few left the potential's cell as it was.", "In our tests the cohesive energies of 22 transition metals missed by 0.4 eV per atom on average, and a compound carries its elements' errors in proportion.", "The states at the Fermi level are averaged over about 0.1 eV.", "A label such as Pt1 counts that element's sites, in the structure's order.", "The formation energy is relative to fcc Pt, hcp Zn and trigonal Te.", "Our list of phases has no other structure of this formula, so none was compared."], "values": {"formation_energy_eV_per_atom": -0.28, "energy_above_hull_meV_per_atom": 47, "cohesive_energy_eV_per_atom": 4.87, "band_gap_eV": 0.0, "states_at_fermi_level_per_eV_per_atom": 0.2, "unenhanced_sommerfeld_coefficient_mJ_per_K2_per_mol_of_atoms": 0.47, "density_g_per_cm3": 16.46, "volume_Å3_per_atom": 16.84, "magnetic_order": "none", "formation_energy_with_spin_orbit_eV_per_atom": -0.234, "band_gap_with_spin_orbit_eV": 0.0, "states_at_fermi_level_with_spin_orbit_per_eV_per_atom": 0.22, "dimensions_of_bonding": 3, "is_polar": false, "nearest_neighbours_Å": {"Pt–Te": 2.7, "Pt–Pt": 2.75, "Pt–Zn": 2.75}, "neighbours": {"Pt1": "8 Pt at 2.75 Å and 4 Zn at 2.80 Å [cuboctahedron]", "Pt2": "2 Te at 2.70 Å, 6 Pt (2 at 2.75 and 4 at 2.80 Å) and 2 Zn at 2.75 Å", "Zn": "12 Pt (8 at 2.75 and 4 at 2.80 Å) [cuboctahedron]", "Te": "8 Pt at 2.70 Å [distorted TePt₈ cube]"}, "shortest_distances_of_other_pairs_Å": {"Zn–Zn": 3.96}, "lowest_mixture_of_other_formulas": [{"formula": "Pt5Zn", "space_group": "Cmmm", "share_of_atoms": 0.429, "formation_energy_eV_per_atom": -0.267, "structure_is_from": "Alexandria"}, {"formula": "PtTe", "space_group": "R-3m", "share_of_atoms": 0.286, "formation_energy_eV_per_atom": -0.381, "structure_is_from": "the Materials Project"}, {"formula": "Pt3Zn", "space_group": "Pm-3m", "share_of_atoms": 0.286, "formation_energy_eV_per_atom": -0.364, "structure_is_from": "the Materials Project"}], "energy_above_that_mixture_meV_per_atom": 47}, "structure": {"cell": {"a": 3.962, "c": 7.51}, "sites": [["Pt", "1a", 0, 0, 0], ["Pt", "4i", 0, 0.5, 0.2548], ["Zn", "1c", 0.5, 0.5, 0], ["Te", "1b", 0, 0, 0.5]], "relaxed_in": "r²SCAN", "before_relaxation": {"source": "a calculated one from the Open Quantum Materials Database", "space_group": "P4/mmm", "cell": {"a": 3.991, "c": 7.599}, "sites": [["Pt", "1a", 0, 0, 0], ["Pt", "4i", 0, 0.5, 0.2551], ["Zn", "1c", 0.5, 0.5, 0], ["Te", "1b", 0, 0, 0.5]]}}, "notes_on_the_results": {"notes": ["No lower state came from starting with parallel spins.", "Its electrons could fill whole bands, but these overlap the next by at least 0.76 eV."]}, "run_times": {"relaxation_and_ground_state": ["The learned potential PET-MAD, first guess at the structure, which DFT may not use (7 atoms): 14 s on 4 vCPUs (AMD EPYC).", "Our DFT code, r²SCAN single point, 5 runs (7 atoms): from 7 s (294 k-points, light settings) to 13 s (810 k-points) on 4 vCPUs (AMD EPYC), summing to 50 s.", "Our DFT code, r²SCAN relaxation (7 atoms, 300 k-points, 5 steps): 17 s on 4 vCPUs (AMD EPYC).", "Our DFT code, r²SCAN relaxation (7 atoms, 810 k-points, 4 steps): 9 s on 16 vCPUs (AMD EPYC).", "Our DFT code, r²SCAN single point with band energies (7 atoms, 384 k-points, bands at 175 k-points): 19 s on 4 vCPUs (AMD EPYC).", "Our DFT code, r²SCAN single point with density of states (7 atoms, 144 k-points, 1,152-point k-mesh for the density of states): 10 s on 4 vCPUs (AMD EPYC).", "Our DFT code, r²SCAN+SOC single point with density of states (7 atoms, 144 k-points, 1,152-point k-mesh for the density of states): 16 s on 16 vCPUs (AMD EPYC).", "Together these used 14 vCPU-minutes."]}}